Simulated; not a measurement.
{"formula": "Ru4PdAl5", "space_group": "P4/mmm", "property": "orbital make-up of the electronic states", "method": {"name": "r²SCAN, with Löwdin's projections of the states", "program": "our DFT code", "known_error": "In our tests on 61 crystals, our DFT code and VASP agreed within 0.05 eV on a centre and 1 point on a share nine times in ten, but another choice of orbitals often changes a share by 10 to 60% of itself, and typically moves a centre by 0.1 eV, or by 0.3 for an early metal's d and 0.7 for a metal's p."}, "notes": ["Our DFT code projects the states on free atoms' orbitals, made orthogonal by Löwdin's method, and our own script averages over energy, so counts and shares are approximate.", "A shell's centre is the mean energy of the middle 80% of its filled states, over all its element's atoms, and its marks are the means around their 10% and 90% points. Its count includes its share of the bonds, so a formally empty shell has one too.", "Energies are from the Fermi level, and states are counted down to −12 eV, or −17 for Al 3p. A shell may have gaps between its marks, so its centre is a mean and needn't be a level. Weight in a distant band can pull a mark far out, and the centre too.", "Densities of states are of both spins, and are converged to about 5%, except beside narrow peaks and in dips. Those at the Fermi level are averaged over about 0.1 eV, so beside a steep edge they take in its tail.", "The rest of the states lies in shells that aren't named, such as most elements' outer s, or in no orbital, as between the atoms. Most metals' empty p shells aren't projected on, so their neighbours' counts and shares take in part of that weight."], "structure": {"cell": {"a": 3.003, "c": 14.886}, "sites": [["Ru", "2g", 0, 0, 0.2002], ["Ru", "2g", 0, 0, 0.4006], ["Pd", "1a", 0, 0, 0], ["Al", "1d", 0.5, 0.5, 0.5], ["Al", "2h", 0.5, 0.5, 0.109], ["Al", "2h", 0.5, 0.5, 0.3013]], "relaxed_in": "r²SCAN", "starting_structure": "a calculated one from the Alexandria database"}, "values": {"filled_shells": {"Ru 4d": {"electrons_per_atom": 7.6, "centre_eV": -2.15, "lower_mark_eV": -4.9, "upper_mark_eV": -0.5}, "Pd 4d": {"electrons_per_atom": 9.3, "centre_eV": -3.91, "lower_mark_eV": -5.8, "upper_mark_eV": -2.1}, "Al 3p": {"electrons_per_atom": 2.0, "centre_eV": -3.84, "lower_mark_eV": -7.2, "upper_mark_eV": -1.0}}, "states_at_the_fermi_level_per_eV_per_atom": 0.61, "mean_states_per_eV_per_atom_in_ranges_from_the_fermi_level": {"−1.5 to 0 eV": 0.98, "−0.3 to 0 eV": 0.67, "0 to 0.3 eV": 0.46, "0 to 1.5 eV": 0.25}, "shares_at_the_fermi_level_percent": {"Ru 4d": 79, "Al 3p": 13, "Pd 4d": 3, "the rest": 5}, "states_at_the_fermi_level_per_eV_per_atom_of_its_element": {"Ru 4d": 1.21, "Pd 4d": 0.17, "Al 3p": 0.16}}, "ground_state": {"method": "r²SCAN", "program": "our DFT code", "energy_above_hull_meV_per_atom": 24, "magnetic_order": "none"}, "notes_on_the_results": {"notes": ["Within 1.5 eV of the Fermi level the density of states, per eV and atom and averaged over about 0.1 eV, is highest (1.26) at −1.10 eV. It stays above half of that from −1.98 to −0.03 eV, which reaches beyond those 1.5 eV. Within 1.5 eV of the Fermi level it is lowest (0.16) at +1.15 eV."]}, "run_times": {"this_property": ["Our DFT code, r²SCAN single point with density of states (10 atoms, 432 k-points, 2,420-point k-mesh for the density of states): 12 s on 16 vCPUs (AMD EPYC)."]}}